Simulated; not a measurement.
{"formula": "CaSnSiO5", "space_group": "C2/c", "property": "the elastic constants, and the bulk, shear and Young's moduli", "method": {"name": "small strains, starting from the crystal as relaxed in rev-vdW-DF2", "program": "VASP 6.6.1", "run_in": "rev-vdW-DF2", "as_run": ["VASP strained the relaxed crystal, in rev-vdW-DF2."], "in_general": "The cell is strained slightly along each independent direction, its atoms are relaxed, and the elastic constants are read from the stresses, in the ground state's own method and magnetic order. The moduli are Hill's means for a dense polycrystal at 0 K. They say how a perfect crystal gives at first, and nothing of when it yields or breaks. Our DFT code, VASP or ABINIT gives the forces and stresses, and our own scripts fit the constants to them. Outside our DFT code they also relax the atoms, and they correct VASP's stress for its cutoff."}, "notes": ["VASP strained the relaxed crystal, in rev-vdW-DF2."], "caution": "Some of these results are doubtful; see the notes after them.", "values": {"bulk_modulus_in_GPa": null, "shear_modulus_in_GPa": null, "Young's_modulus_in_GPa": null}, "structure": {"cell": {"a": 6.705, "b": 8.96, "c": 7.176, "beta": 113.35}, "sites": [["Ca", "4e", 0, 0.3385, 0.25], ["Sn", "4a", 0, 0, 0], ["Si", "4e", 0, 0.6816, 0.25], ["O", "4e", 0, 0.0904, 0.25], ["O", "8f", 0.1129, 0.2129, 0.6293], ["O", "8f", 0.1732, 0.4334, 0.9159]], "relaxed_in": "rev-vdW-DF2", "starting_structure": "a measured one from the Crystallography Open Database"}, "notes_on_the_results": {"notes": ["Stiffness: a strain of about 1% moves atoms by up to 0.22 Å, too far for the stresses to be taken as linear in it, so there are no reliable elastic constants. The crystal is very soft along that motion, or unstable. Atoms of the site Ca move furthest, one of them roughly along c, under the strain ε₅ = −1.5%, ε₆ = +1.5% (x along a and y in the plane of a and b).", "A linear fit to the stresses all the same gives, in GPa, C₁₁ = 178, C₁₂ = 69.9, C₁₃ = 58.6, C₂₂ = 295, C₂₃ = 87.8, C₃₃ = 195, C₄₄ = 30.9, C₅₅ = 77.2, C₆₆ = 7.0, C₁₅ = 36.3, C₂₅ = 3.7, C₃₅ = −13.2, C₄₆ = 46.4 (atoms relaxed under strains of about 1%, x along a and y in the plane of a and b). By those the crystal would be mechanically unstable. These numbers may be far off, and don't count as results."]}, "run_times": {"this_calculation": ["The learned potential PET-OMat, finite-difference Hessian to precondition DFT's relaxation, 8 runs (16 atoms): 10 to 12 s each on 4 vCPUs (AMD EPYC), summing to 88 s.", "VASP, rev-vdW-DF2 relaxation in a fixed cell for the elastic constants, 8 runs (16 atoms, 100 k-points): from 2.4 min (3 steps) to 16 min (10 steps) on 32 vCPUs, summing to 68 min.", "Together these used 37 vCPU-hours."]}}